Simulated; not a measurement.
{"formula": "TiCo", "space_group": "Pm-3m", "property": "the elastic constants, and the bulk, shear and Young's moduli", "method": {"name": "small strains, starting from the crystal as relaxed in r²SCAN+D3", "program": "our DFT code", "run_in": "r²SCAN+D3", "as_run": ["Our DFT code strained the relaxed crystal, in r²SCAN+D3."], "in_general": "The cell is strained slightly along each independent direction, its atoms are relaxed, and the elastic constants are read from the stresses, in the ground state's own method and magnetic order. The moduli are Hill's means for a dense polycrystal at 0 K. They say how a perfect crystal gives at first, and nothing of when it yields or breaks. Our DFT code, VASP or ABINIT gives the forces and stresses, and our own scripts fit the constants to them. Outside our DFT code they also relax the atoms, and they correct VASP's stress for its cutoff."}, "notes": ["Our DFT code strained the relaxed crystal, in r²SCAN+D3."], "structure": {"cell": {"a": 2.969}, "sites": [["Ti", "1a", 0, 0, 0], ["Co", "1b", 0.5, 0.5, 0.5]], "relaxed_in": "r²SCAN+D3", "starting_structure": "a calculated one from the Materials Project"}, "values": {"bulk_modulus_in_GPa": 168, "shear_modulus_in_GPa": 92, "Young's_modulus_in_GPa": 234}, "notes_on_the_results": {"notes": ["Elastic constants in GPa (atoms relaxed under strains of about 2%): C₁₁ = 287, C₁₂ = 109, C₄₄ = 94.0.", "A polycrystal, by Hill's mean: bulk modulus 168 GPa, shear modulus 92.1 GPa, Young's modulus 234 GPa, Poisson's ratio 0.27."]}, "run_times": {"this_calculation": ["Our DFT code, r²SCAN+D3 relaxation in a fixed cell for the elastic constants, 3 runs (2 atoms, 27×27×27 k-mesh, spin-polarised, 1 step): 15 to 71 s each on 16 vCPUs (Intel Xeon), summing to 2.4 min."]}}